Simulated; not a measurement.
{"subject": "A step of wet etching: the Si–Cl bond of Si(SiH₃)₃–Cl, attacked in water by HF₂⁻, with 6 further water molecules", "context": "The cluster is a free molecule that stands for one site of silicon after a halogen's etch, with no lattice to hold it. The etchant is met in buffered and dilute HF. Clusters and etchants are crossed systematically, so this needn't be a workable etch, and one step's rate isn't a film's etch rate.", "cluster_smiles": "[SiH3][Si:1]([SiH3])([SiH3])[Cl:2]", "etchant_smiles": "[F-:3].F", "numbered_atoms": "1 is the centre, 2 leaves it, and 3 or an atom like it attacks. Protons on N, O, S and halogens are free to move, so the names are of the starting forms.", "total_charge": -1, "method": {"search": "A learned potential (OrbMol-v2), with a correction for the solvent that we fitted to DFT, searched at random for the complexes, intermediates and saddles, with protons passing directly or by way of the other molecules. It kept only paths on which the named etchant breaks the named bond, though a water may bind the centre too, and which leave the cluster's other bonds whole. So an attack by another of the molecules, on another bond or on a capping group may be faster. Most of that search ran on a quicker network that we taught to copy the potential, which then refined the lowest. All structures are closed shells, so no path by way of radicals, or of the solid's own electrons and holes, was searched.", "structures_and_vibrations": "B3LYP-D4 in PySCF, in a C-PCM continuum of water with SMD's radii (but at least 2 Å for metals), then converged the lowest candidates, followed each saddle downhill to both its ends by relaxations in short steps, and gave the vibrations, by differences of its forces. Its basis is def2-SVP on H to F, and def2-TZVP on heavier atoms without the main groups' f functions, with diffuse functions on N, chalcogens and halogens. Every structure, vibration and energy here is from DFT or beyond. ", "energies": "Final energies are single points by PySCF, in the def2-TZVPD basis with density fitting, in SMD's continuum of water at 25 °C, with SMD18's radii for Br and I and at least 2 Å for each metal. Elements past Kr have def2's scalar-relativistic core potentials, and there is no other relativity, no spin–orbit coupling and no counterpoise correction. The second continuum is C-PCM, with 1.2 times the van der Waals radii (1.32 Å for H, and at least 2.4 Å for metals) and no surface tensions. The values in a vacuum are on the same structures. There most ions with two or more negative charges don't bind their last electrons, which only the basis holds in. CCSD(T) is a composite estimate of its basis limit in a vacuum, with ωB97M-V's solvation energy added: Hartree–Fock in quadruple zeta, MP2's correlation extrapolated from triple and quadruple zeta (both by PySCF), and Psi4's DLPNO-CCSD(T) less its local MP2 in triple zeta, with its normal cut-offs, but for a tight one on pairs and looser ones on triples. The bases are jun-cc-pV(n+d)Z for H, B to F and Al to Cl, cc-pwCVnZ for the d block, and aug-cc-pwCVnZ less its highest diffuse shell for the heavier p block, with core potentials from Cu on. The d block's outer cores and the heavier p block's d shells are correlated, and other cores are frozen. On 14 small reactions of ours, the local approximation was 0.014 eV (0.6% of their mean size) from canonical CCSD(T) on average, and at most 0.04 eV (3%), and bound every complex a little too weakly.", "charges_and_bond_orders": "Charges, Wiberg's bond orders (both in intrinsic atomic orbitals) and frontier levels are ωB97M-V's in SMD. Atoms are numbered by their lines in that point's own structure, and angles are in degrees.", "free_energies": "A free energy adds to each method's energy the zero-point and thermal terms of a rigid rotor and harmonic oscillator, with Grimme's free-rotor entropy for soft modes, at 1 mol/L. Each state is the lowest arrangement that was found for it, with no symmetry number or entropy of conformers, so values are for one bond. Changes of conformer and of hydrogen bonds, the moves of protons away from an intermediate's centre or within the reactants' and products' complexes, and a metal's uptake of water are all taken to be fast.", "barriers_and_rates": "The barrier is the largest rise in free energy along the path, from the separate reactants, their complex, or any intermediate that is reached before that rise's top. B3LYP-D4, with estimated thermal terms, judges which minima off the path are so reached. But where such a minimum seemed deep enough to raise the barrier, and its way in lay within about 30 kJ/mol of that top, ωB97M-V at 25 °C settles it for all methods. Every method's barrier is along the path that is lowest by ωB97M-V, which needn't be its own lowest. Rates are Eyring's, with no tunnelling or recrossing. The continuum is that of pure water at 25 °C at every temperature, which is a rough stand-in for a hot or concentrated bath, and its own entropy is counted in the energy. Bringing molecules together costs a gas's entropy here, so a barrier from the separate reactants probably grows too fast with temperature, by roughly 15 kJ/mol in 100 K, and these rates give no reliable activation energy."}, "known_errors": "These calculations missed their check against measurements, in every method. On 31 measured rates of molecules in water, ωB97M-V's barriers are 13 kJ/mol (17%) off on average, which is over a hundredfold in rate. It orders 49 of 53 clearly different pairs of molecules' rates rightly, but its differences are about as far off as the measured ones are large. Against 19 etch rates of Si, Ge and their compounds, each taken as one site's barrier, it's 27 kJ/mol (30%) off, and orders only 16 of 21 clear pairs rightly, so it doesn't predict selectivities. Its 22 activation energies are 30 kJ/mol (51%) too low on average. No molecule tested an oxidation, fluoride's attack on Si, or any bond of Si or Ge but Si–O, and nothing tested HfO₂, ZrO₂, a low-k film or any III–V compound but AlN. In our own tests, three new searches in place of the one, with an earlier and less thorough way of following them up, moved 102 barriers by 4 kJ/mol (6%) on average, 13 of them by over 10, and by at most 26. Converging and vibrating the structures again in a triple-zeta basis on every atom moved 21 smaller cases' barriers by 1.2 kJ/mol (1.4%) on average, and by at most 4. The forces leave out the grid's response. Adding it, on a finer grid, moved 34 structures' free energies by 0.3 kJ/mol on average (0.4% of a typical barrier), and by at most 3.", "separate_reactants": {"about": "The zero of every level is the cluster alone at 1 mol/L, and the etchant together with its waters at 1 mol/L, each in the continuum.", "cluster": {"centre": "Si2", "centre's_charge": 0.22, "centre's_neighbours": [{"atoms": "Si2–Cl5", "group": "Cl, which leaves", "length_ang": 2.128, "bond_order": 0.82, "charge": -0.38, "hydrogen_bonds_accepted": 0}, {"atoms": "Si2–Si1", "group": "SiH₃", "length_ang": 2.348, "bond_order": 0.97, "charge": 0.42, "angle_from_the_leaving_atom": 107}, {"atoms": "Si2–Si3", "group": "SiH₃", "length_ang": 2.348, "bond_order": 0.97, "charge": 0.41, "angle_from_the_leaving_atom": 106}, {"atoms": "Si2–Si4", "group": "SiH₃", "length_ang": 2.348, "bond_order": 0.97, "charge": 0.42, "angle_from_the_leaving_atom": 107}], "highest_filled_eV": -9.617, "lowest_empty_eV": 0.582}, "etchant_with_its_waters": {"molecules": "HF₂⁻ + 6 H₂O", "highest_filled_eV": -11.17}}, "mechanism": "associative: the centre takes a new group, and the bond breaks afterwards", "lowest_path_found": [{"point": "the reactants' complex", "molecules": "Si₄H₉Cl + HF₂⁻ + 6 H₂O", "free_energy_at_25_C_kJ_per_mol": {"ωB97M-V": 17.8, "PBE0-D3(BJ)": 27.3, "r²SCAN-D4": 23.2, "LC-ωPBE-D3(BJ)": 24.4, "ωB97M-V in C-PCM": 22.2}, "energy_without_thermal_terms_by_ωB97M-V_kJ_per_mol": -39.0, "centre": "Si2", "centre's_charge": 0.25, "centre's_neighbours": [{"atoms": "Si2–Cl5", "group": "Cl, which leaves", "length_ang": 2.173, "bond_order": 0.74, "charge": -0.43, "hydrogen_bonds_accepted": 0}, {"atoms": "Si2–Si1", "group": "SiH₃", "length_ang": 2.344, "bond_order": 0.97, "charge": 0.43, "angle_from_the_leaving_atom": 104}, {"atoms": "Si2–Si3", "group": "SiH₃", "length_ang": 2.344, "bond_order": 0.97, "charge": 0.43, "angle_from_the_leaving_atom": 104}, {"atoms": "Si2–Si4", "group": "SiH₃", "length_ang": 2.345, "bond_order": 0.98, "charge": 0.42, "angle_from_the_leaving_atom": 100}]}, {"point": "held point 1", "what": "No lower saddle was found for this part, in which Si2–F6 forms and H23 moves from O10 to F7. In its place this is the structure relaxed with Si2–F6 held apart, from which DFT falls to the bonded side when it's let go.", "force_left_on_that_bond_eV_per_ang": 0.06, "free_energy_at_25_C_kJ_per_mol": {"ωB97M-V": 44.8, "PBE0-D3(BJ)": 44.0, "r²SCAN-D4": 38.2, "LC-ωPBE-D3(BJ)": 44.2, "ωB97M-V in C-PCM": 52.4}, "energy_without_thermal_terms_by_ωB97M-V_kJ_per_mol": -19.5, "centre": "Si2", "centre's_charge": 0.23, "centre's_neighbours": [{"atoms": "Si2–Cl5", "group": "Cl, which leaves", "length_ang": 2.139, "bond_order": 0.81, "charge": -0.39, "hydrogen_bonds_accepted": 0}, {"atoms": "Si2–Si1", "group": "SiH₃", "length_ang": 2.346, "bond_order": 0.97, "charge": 0.43, "angle_from_the_leaving_atom": 105}, {"atoms": "Si2–Si3", "group": "SiH₃", "length_ang": 2.346, "bond_order": 0.97, "charge": 0.43, "angle_from_the_leaving_atom": 105}, {"atoms": "Si2–Si4", "group": "SiH₃", "length_ang": 2.349, "bond_order": 0.97, "charge": 0.41, "angle_from_the_leaving_atom": 105}, {"atoms": "Si2–F6", "group": "F", "length_ang": 3.278, "bond_order": 0, "charge": -0.64, "hydrogen_bonds_accepted": 3, "angle_from_the_leaving_atom": 142}]}, {"point": "intermediate 1", "what": "an adduct", "molecules": "Si₄H₉ClF⁻ + HF + 6 H₂O", "free_energy_at_25_C_kJ_per_mol": {"ωB97M-V": -4.2, "PBE0-D3(BJ)": 4.1, "r²SCAN-D4": 0.9, "LC-ωPBE-D3(BJ)": 4.5, "ωB97M-V in C-PCM": -5.7}, "energy_without_thermal_terms_by_ωB97M-V_kJ_per_mol": -62.5, "centre": "Si2", "centre's_charge": 0.41, "centre's_neighbours": [{"atoms": "Si2–Cl5", "group": "Cl, which leaves", "length_ang": 2.591, "bond_order": 0.33, "charge": -0.66, "hydrogen_bonds_accepted": 0}, {"atoms": "Si2–Si1", "group": "SiH₃", "length_ang": 2.338, "bond_order": 0.97, "charge": 0.41, "angle_from_the_leaving_atom": 83}, {"atoms": "Si2–Si3", "group": "SiH₃", "length_ang": 2.338, "bond_order": 0.97, "charge": 0.41, "angle_from_the_leaving_atom": 83}, {"atoms": "Si2–Si4", "group": "SiH₃", "length_ang": 2.338, "bond_order": 0.97, "charge": 0.41, "angle_from_the_leaving_atom": 83}, {"atoms": "Si2–F6", "group": "F", "length_ang": 1.783, "bond_order": 0.4, "charge": -0.59, "hydrogen_bonds_accepted": 3, "angle_from_the_leaving_atom": 180}]}, {"point": "held point 2", "what": "No clearly lower saddle was found for this part, in which Si2–Cl5 breaks. So B3LYP-D4 held that bond at a series of lengths, and relaxed each structure from its neighbour, starting from an arrangement that the learned potential had searched for. All of that scan lies under a minimum with the bond whole, in another arrangement, so this is that minimum, with the bond held. Any barrier between the two arrangements isn't counted.", "scan's_lengths_ang": [2.61, 2.68, 2.84], "scan's_B3LYP-D4_energies_above_a_minimum_with_the_bond_whole_kJ_per_mol": [-6.8, -10.3, -14.8], "free_energy_at_25_C_kJ_per_mol": {"ωB97M-V": -3.9, "PBE0-D3(BJ)": 4.3, "r²SCAN-D4": 1.2, "LC-ωPBE-D3(BJ)": 4.7, "ωB97M-V in C-PCM": -5.4}, "energy_without_thermal_terms_by_ωB97M-V_kJ_per_mol": -62.5, "centre": "Si2", "centre's_charge": 0.41, "centre's_neighbours": [{"atoms": "Si2–Cl5", "group": "Cl, which leaves", "length_ang": 2.591, "bond_order": 0.33, "charge": -0.66, "hydrogen_bonds_accepted": 0}, {"atoms": "Si2–Si1", "group": "SiH₃", "length_ang": 2.338, "bond_order": 0.97, "charge": 0.41, "angle_from_the_leaving_atom": 83}, {"atoms": "Si2–Si3", "group": "SiH₃", "length_ang": 2.338, "bond_order": 0.97, "charge": 0.41, "angle_from_the_leaving_atom": 83}, {"atoms": "Si2–Si4", "group": "SiH₃", "length_ang": 2.338, "bond_order": 0.97, "charge": 0.41, "angle_from_the_leaving_atom": 83}, {"atoms": "Si2–F6", "group": "F", "length_ang": 1.783, "bond_order": 0.4, "charge": -0.59, "hydrogen_bonds_accepted": 3, "angle_from_the_leaving_atom": 180}]}, {"point": "the products' complex", "molecules": "Si₄H₉F + Cl⁻ + HF + 6 H₂O", "free_energy_at_25_C_kJ_per_mol": {"ωB97M-V": -21.4, "PBE0-D3(BJ)": -14.0, "r²SCAN-D4": -16.9, "LC-ωPBE-D3(BJ)": -14.0, "ωB97M-V in C-PCM": -23.0}, "energy_without_thermal_terms_by_ωB97M-V_kJ_per_mol": -79.8, "centre": "Si2", "centre's_charge": 0.52, "centre's_neighbours": [{"atoms": "Si2–Cl5", "group": "Cl, which leaves", "length_ang": 3.033, "bond_order": 0.11, "charge": -0.65, "hydrogen_bonds_accepted": 3}, {"atoms": "Si2–Si1", "group": "SiH₃", "length_ang": 2.351, "bond_order": 0.97, "charge": 0.39}, {"atoms": "Si2–Si3", "group": "SiH₃", "length_ang": 2.352, "bond_order": 0.97, "charge": 0.38}, {"atoms": "Si2–Si4", "group": "SiH₃", "length_ang": 2.351, "bond_order": 0.97, "charge": 0.39}, {"atoms": "Si2–F6", "group": "F", "length_ang": 1.677, "bond_order": 0.54, "charge": -0.62, "hydrogen_bonds_accepted": 0}]}], "barrier": {"at_25_C_kJ_per_mol": {"ωB97M-V": 44.8, "PBE0-D3(BJ)": 44.0, "r²SCAN-D4": 38.2, "LC-ωPBE-D3(BJ)": 44.2, "ωB97M-V in C-PCM": 52.4}, "range_over_the_methods_kJ_per_mol": 14.2, "that_range_as_percent_of_ωB97M-V's_barrier": 32, "by_ωB97M-V_it_runs": "from the separate reactants to held point 1", "its_parts_by_ωB97M-V_kJ_per_mol": {"energy_in_a_vacuum": -39.6, "the_continuum": 20.1, "zero_point_energy": 9.6, "thermal_enthalpy": -0.9, "minus_T_times_entropy": 55.7}, "the_same_rise_by_the_structures'_B3LYP-D4_kJ_per_mol": 45.3}, "rates": [{"celsius": 25, "barrier_by_ωB97M-V_kJ_per_mol": 44.8, "log10_of_the_rate_per_second_with_1_mol_per_L_of_etchant": {"ωB97M-V": 4.9, "PBE0-D3(BJ)": 5.1, "r²SCAN-D4": 6.1, "LC-ωPBE-D3(BJ)": 5.1, "ωB97M-V in C-PCM": 3.6}, "log10_of_the_dilute_rate_constant_from_the_separate_reactants_by_ωB97M-V_L_per_mol_s": 4.9}, {"celsius": 80, "barrier_by_ωB97M-V_kJ_per_mol": 55.6, "log10_of_the_rate_per_second_with_1_mol_per_L_of_etchant": {"ωB97M-V": 4.6, "PBE0-D3(BJ)": 4.8, "r²SCAN-D4": 5.6, "LC-ωPBE-D3(BJ)": 4.7, "ωB97M-V in C-PCM": 3.5}}], "net_reaction": {"about": "That bond's reaction with the neutral reagent, between separate molecules in the continuum with no explicit water, each at 1 mol/L but for water, which is pure. Against eight measured equilibria, ωB97M-V's net reactions are 28 kJ/mol (109%) too favourable for the four in which HF replaces a borate's OH, and 6 (47%) off on average for the rest. Against the NBS tables (Wagman et al., J. Phys. Chem. Ref. Data 11, Suppl. 2, 1982), ωB97M-V in SMD hydrates a lone HF 14 kJ/mol (43%) too weakly, and a water 4 kJ/mol (16%) too strongly, which by itself makes the side with HF too high.", "smiles": "F + [SiH3][Si]([SiH3])([SiH3])Cl >> Cl + F[Si]([SiH3])([SiH3])[SiH3]", "free_energy_at_25_C_kJ_per_mol": {"ωB97M-V": -9.4, "PBE0-D3(BJ)": -1.6, "r²SCAN-D4": -11.5, "LC-ωPBE-D3(BJ)": -6.6, "CCSD(T)": -6.7, "ωB97M-V in C-PCM": -12.8}, "energy_without_thermal_terms_by_ωB97M-V_kJ_per_mol": -3.2}, "starts_in_the_search": 10184, "doubts": ["Some of these results are doubtful; see the notes after them."], "series": ["Si–Cl, with H or SiH₃ on the centre, in which what changes is the number of SiH₃ groups on the centre", "Si(SiH₃)₃–Cl with each etchant"], "structures_ang": {"the separate cluster": ["Si 0.657 1.879 1.065", "Si -0.379 0.236 -0.254", "Si 1.070 -0.647 -1.876", "Si -1.388 -1.443 1.040", "Cl -1.948 1.209 -1.313", "H -0.328 2.460 2.014", "H 1.196 2.957 0.197", "H 1.770 1.257 1.828", "H 1.616 0.451 -2.715", "H 2.188 -1.349 -1.195", "H 0.336 -1.608 -2.739", "H -2.103 -2.399 0.157", "H -0.334 -2.166 1.799", "H -2.352 -0.836 1.992"], "the reactants' complex": ["Si 2.712 -1.690 1.373", "Si 2.440 -1.723 -0.955", "Si 2.794 0.324 -2.042", "Si 0.587 -2.943 -1.715", "Cl 4.049 -2.998 -1.669", "F 0.675 -0.069 -0.019", "F 0.918 1.930 1.150", "O -1.145 1.187 2.995", "O -1.306 0.729 -1.736", "O -1.062 3.209 -0.482", "O -1.380 -1.126 1.455", "O -3.047 2.429 1.344", "O -3.428 0.100 -0.016", "H 3.797 -2.626 1.776", "H 3.080 -0.329 1.840", "H 1.463 -2.114 2.056", "H 3.911 0.199 -3.017", "H 3.152 1.382 -1.063", "H 1.579 0.744 -2.785", "H 0.671 -3.070 -3.195", "H -0.712 -2.324 -1.361", "H 0.642 -4.310 -1.131", "H 0.838 1.036 0.628", "H -0.374 1.567 2.532", "H -2.162 -0.835 0.938", "H -0.568 0.371 -1.199", "H -2.112 0.441 -1.255", "H -0.315 2.979 0.102", "H -1.168 2.398 -1.035", "H -1.254 0.307 2.560", "H -0.616 -0.856 0.903", "H -2.450 2.042 2.026", "H -2.417 2.816 0.691", "H -3.439 0.960 0.482", "H -4.354 -0.138 -0.176"], "held point 1": ["Si -0.097 -0.758 -3.108", "Si 2.062 -1.212 -2.313", "Si 2.255 -2.238 -0.212", "Si 3.449 0.677 -2.478", "Cl 2.888 -2.615 -3.701", "F -0.371 -0.860 -0.144", "F -3.351 -0.653 2.165", "O -2.166 2.449 0.328", "O 0.468 1.558 0.391", "O -2.703 -0.090 -0.081", "O -0.777 -1.495 2.441", "O 0.152 1.047 3.141", "O -2.562 1.791 2.999", "H -0.608 0.537 -2.601", "H 0.017 -0.648 -4.591", "H -1.044 -1.858 -2.809", "H 1.232 -3.292 -0.013", "H 3.593 -2.894 -0.189", "H 2.221 -1.247 0.890", "H 2.970 1.733 -1.546", "H 4.847 0.320 -2.123", "H 3.423 1.212 -3.865", "H -3.037 -0.368 0.905", "H -2.352 2.371 1.297", "H -1.191 2.320 0.270", "H 1.264 1.802 -0.104", "H 0.246 0.624 0.124", "H -2.580 0.914 -0.030", "H -1.731 -0.457 -0.161", "H -0.533 -1.357 1.495", "H -1.736 -1.272 2.455", "H 0.393 1.337 2.235", "H -0.109 0.104 3.006", "H -2.925 0.902 2.771", "H -1.606 1.614 3.155"], "intermediate 1": ["Si 0.166 -1.942 -3.103", "Si 1.597 -0.707 -1.727", "Si 3.015 -1.870 -0.277", "Si 2.209 1.446 -2.403", "Cl 3.363 -1.403 -3.492", "F 0.386 -0.222 -0.511", "F -3.440 -0.216 0.433", "O -1.411 2.924 1.173", "O 0.890 1.461 1.751", "O -1.962 1.196 -0.760", "O -1.234 -1.751 1.237", "O -0.683 -0.166 3.388", "O -3.002 1.294 2.805", "H -1.229 -1.939 -2.571", "H 0.120 -1.371 -4.475", "H 0.605 -3.359 -3.195", "H 3.149 -3.292 -0.688", "H 4.369 -1.257 -0.249", "H 2.488 -1.855 1.119", "H 3.653 1.694 -2.155", "H 1.937 1.647 -3.851", "H 1.440 2.484 -1.656", "H -1.122 0.693 -0.827", "H -2.020 2.489 1.816", "H -0.531 2.535 1.396", "H 0.861 0.907 0.951", "H 0.450 0.903 2.432", "H -2.780 0.429 -0.142", "H -1.756 1.931 -0.102", "H -0.599 -1.366 0.605", "H -2.088 -1.349 0.979", "H -0.854 -0.850 2.689", "H -0.443 -0.654 4.190", "H -3.311 0.745 2.058", "H -2.234 0.791 3.158"], "held point 2": ["Si 0.166 -1.942 -3.103", "Si 1.597 -0.707 -1.727", "Si 3.015 -1.870 -0.277", "Si 2.209 1.446 -2.403", "Cl 3.363 -1.403 -3.492", "F 0.386 -0.222 -0.511", "F -3.440 -0.216 0.433", "O -1.411 2.924 1.173", "O 0.890 1.461 1.751", "O -1.962 1.196 -0.760", "O -1.234 -1.751 1.237", "O -0.683 -0.166 3.388", "O -3.002 1.294 2.805", "H -1.229 -1.939 -2.571", "H 0.120 -1.371 -4.475", "H 0.605 -3.359 -3.195", "H 3.149 -3.292 -0.688", "H 4.369 -1.257 -0.249", "H 2.488 -1.855 1.119", "H 3.653 1.694 -2.155", "H 1.937 1.647 -3.851", "H 1.440 2.484 -1.656", "H -1.122 0.693 -0.827", "H -2.020 2.489 1.816", "H -0.531 2.535 1.396", "H 0.861 0.907 0.951", "H 0.450 0.903 2.432", "H -2.780 0.429 -0.142", "H -1.756 1.931 -0.102", "H -0.599 -1.366 0.605", "H -2.088 -1.349 0.979", "H -0.854 -0.850 2.689", "H -0.443 -0.654 4.190", "H -3.311 0.745 2.058", "H -2.234 0.791 3.158"], "the products' complex": ["Si 0.595 -2.145 -3.218", "Si 2.514 -1.123 -2.324", "Si 2.782 -1.402 -0.004", "Si 2.871 1.078 -3.071", "Cl 0.207 0.460 -1.153", "F 3.787 -1.992 -2.986", "F -3.707 -0.202 0.696", "O -1.850 2.888 1.872", "O 0.663 1.717 1.780", "O -2.619 1.633 -0.328", "O -1.295 -1.624 0.772", "O -0.437 -0.491 3.088", "O -2.959 0.726 3.276", "H -0.199 -1.201 -4.045", "H 1.018 -3.269 -4.105", "H -0.276 -2.717 -2.160", "H 1.616 -2.077 0.617", "H 3.979 -2.261 0.237", "H 3.017 -0.108 0.684", "H 4.112 1.110 -3.900", "H 1.756 1.563 -3.923", "H 3.067 2.022 -1.942", "H -1.774 1.291 -0.703", "H -2.290 2.241 2.473", "H -0.908 2.585 1.865", "H 0.640 1.380 0.860", "H 0.397 0.937 2.318", "H -3.224 0.639 0.198", "H -2.338 2.200 0.458", "H -0.799 -1.078 0.125", "H -2.202 -1.257 0.742", "H -0.693 -1.011 2.281", "H -0.008 -1.118 3.689", "H -3.347 0.338 2.467", "H -2.094 0.267 3.361"]}, "notes_on_the_results": {"doubts": ["The highest point of the climb is held point 1, and no saddle, so the barrier is only a rough one."]}, "run_times": ["search by a learned potential (OrbMol-v2) plus a model of solvation (35 atoms): 886 s on 32 vCPUs (Intel Xeon).", "convergence of saddles, with the descents to their ends, by B3LYP-D4 in C-PCM water, in PySCF, 2 runs (35 atoms): 756 to 978 s each on 16 vCPUs (AMD EPYC).", "relaxation of the lowest candidates by B3LYP-D4 in C-PCM water, in PySCF, 3 runs (35 atoms): 648 to 1,347 s each on 16 vCPUs (AMD EPYC, Intel Xeon).", "vibrations by B3LYP-D4 in C-PCM water, in PySCF, 5 runs (35 atoms): 1,166 to 1,635 s each on 32 vCPUs (AMD EPYC, Intel Xeon).", "def2-TZVPD single points in PySCF, in four functionals in SMD water, and in ωB97M-V also in C-PCM and a vacuum, 6 runs (35 atoms): 939 to 1,276 s each on 8 vCPUs (AMD EPYC, Intel Xeon).", "search by a learned potential (OrbMol-v2) plus a model of solvation, 6 runs (14 to 35 atoms): 19 to 1,374 s each on 16 vCPUs (AMD EPYC, Intel Xeon).", "relaxed scan of a bond by B3LYP-D4 in C-PCM water, in PySCF, 2 runs (35 atoms): 225 to 1,629 s each on 16 vCPUs (AMD EPYC, Intel Xeon).", "relaxation of the lowest candidates by B3LYP-D4 in C-PCM water, in PySCF, 6 runs (2 to 21 atoms): 12 to 281 s each on 4 vCPUs (AMD EPYC).", "vibrations by B3LYP-D4 in C-PCM water, in PySCF, 4 runs (14 to 21 atoms): 146 to 367 s each on 16 vCPUs (AMD EPYC, Intel Xeon).", "def2-TZVPD single points in PySCF, in four functionals in SMD water, and in ωB97M-V also in C-PCM and a vacuum, 6 runs (2 to 21 atoms): 9 to 374 s each on 4 vCPUs (AMD EPYC).", "search by a learned potential (OrbMol-v2) plus a model of solvation, 2 runs (2 atoms): 9 to 11 s each on 4 vCPUs (AMD EPYC).", "vibrations by B3LYP-D4 in C-PCM water, in PySCF, 2 runs (2 atoms): 7 s each on 4 vCPUs (AMD EPYC)."]}